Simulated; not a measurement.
{"formula": "Sr2Pt2Ga3Sn", "space_group": "Cm", "property": "optical response and colour of a metal", "method": {"name": "r²SCAN", "program": "dft", "known_error": "In our tests on 21 metals, its reflectance near 633 nm missed the measured one by 4 percentage points in the median, but by 19 to 28 in copper, TiN and AuAl₂, and in an earlier test by 38 in VN."}, "notes": ["The spectrum is that of independent particles, without local fields or spin–orbit coupling. The free electrons' damping isn't calculated, but taken as 0.1 eV. The transitions between bands are smeared by 0.1 eV, and their lifetimes, which would smooth peaks and dips, are left out.", "A reflectance is a flat surface's at normal incidence, and the colour is that of its mirror reflection in daylight. They and ε are means over polarisations. The film is free-standing and has that mean ε, and the sunlight is AM1.5G. The sphere is far smaller than the wavelength, and a value for a range is a mean over photon energy.", "The lowest plasmon is taken as the first energy at which ε₁ rises through zero with an ε₂ under 2, or under 5 if that zero is sharp. The strongest peak of energy loss can lie far higher. Over 8 eV ε₁ often grazes zero, so the plasmon can be many eV wide, and another zero could have counted. Its energy hasn't been tested against measurement."], "values": {"unscreened_plasma_energy_of_free_electrons_eV": 4.19, "least_unscreened_plasma_energy_over_polarisations_eV": 3.54, "polarisation_of_plasmon_and_onset": "in the direction in which the crystal conducts best", "lowest_plasmon_eV": 12.93, "interband_onset_eV": null, "reflectance_percent": {"450 nm": 43, "550 nm": 49, "633 nm": 56, "650 nm": 57}, "permittivity_at_633_nm": {"ε1": -4.9, "ε2": 14}, "interband_ε2": {"0.5 eV": 50, "0.75 eV": 46, "1 eV": 28, "1.25 eV": 20, "1.5 eV": 22, "2 eV": 13, "3 eV": 10, "5 eV": 6.1}, "plasmonic_quality_−ε1/ε2_at_633_nm": 0.36, "colour_CIELAB": {"L*": 76, "a*": 4, "b*": 7, "C*": 8}, "sunlight_absorbed_by_an_opaque_piece_percent": 42, "daylight_through_a_10_nm_film_percent": 37, "width_of_hyperbolic_range_eV": 0.0, "absorption_of_a_small_sphere_in_water_um2_per_um3": {"400 to 700 nm": 22, "700 to 1350 nm": 6.3}, "mean_interband_ε2_from_800_to_2500_nm": 32}, "structure": {"cell": {"a": 11.476, "b": 4.277, "c": 7.318, "beta": 90.41}, "sites": [["Sr", "2a", 0, 0, 0], ["Sr", "2a", 0.1176, 0, 0.5182], ["Pt", "2a", 0.2706, 0, 0.0133], ["Pt", "2a", 0.8352, 0, 0.5271], ["Ga", "2a", 0.3873, 0, 0.7134], ["Ga", "2a", 0.72, 0, 0.8284], ["Ga", "2a", 0.724, 0, 0.2092], ["Sn", "2a", 0.4058, 0, 0.3207]], "relaxed_in": "r²SCAN", "starting_structure": "a calculated one from the Open Quantum Materials Database"}, "ground_state": {"method": "r²SCAN", "program": "dft", "energy_above_hull_meV_per_atom": 41, "magnetic_order": "none"}, "notes_on_the_results": {"notes": ["The free electrons' plasma energy is 4.19 eV (5.1 along b, 3.7 at 12° from c and 3.5 at 11° from a). The plasmon is given for light polarised in the direction in which the crystal conducts best. That polarisation's ε₁ first rises through zero at 2.39 eV, but with an ε₂ of 8.8 that is too damped to count as a plasmon. The lowest zero that is sharp, or has little loss, is the plasmon at 12.93 eV.", "For light polarised in the direction in which the crystal conducts best, the ε₂ of the transitions between bands is already over 1 at 0.3 eV, the lowest energy that is looked at, so no onset is given. A clear window, in which it stays under 1 just above the plasmon, is looked for only where the plasmon lies under 5 eV.", "At 633 nm, depending on the polarisation, the reflectance runs from 53 to 59%, a contrast of 6 points.", "The absorption of a small sphere of it in water has no strong, clear peak between 0.5 and 5 eV, but rises to 76 μm² per μm³ by 5 eV. The sphere's plasmon needs ε₁ near −3.5 and a small ε₂.", "From 4.16 eV to 7.01 eV, ε₁ is negative for one polarisation and positive for another, and that is the widest of several such stretches. But to count as hyperbolic it has to be larger in size than ε₂ in both, and no such range is 0.05 eV wide. Within that stretch it comes nearest at 6.45 eV, where ε is −0.93 + 3.5i at 4° from c and 1.3 + 4.7i nearly perpendicular to the bc plane."]}, "run_times": {"this_property": ["r²SCAN single point with independent-particle optics (8 atoms, 320 k-points, 80-point k-mesh for the optics, 127 bands, k·p interpolation between the k-points): 1.9 min on 4 vCPUs (AMD EPYC)."]}}